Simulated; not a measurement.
{"material": "amorphous InGaZnO₄", "defect": "Si in place of O", "method": "These results are calculated by density functional theory, in the hybrid HSE06 unless a key names another functional. The film is modelled by 6 periodic cells, with no surface, which were chosen from 8 for a low energy and a wide gap. First the learned potential PET-MAD-S 1.6 quenched them from the melt at about 60 K/ps, with springs to keep hot anions from pairing. r²SCAN then aged each by keeping whichever of over 100 local disturbances lowered it, and r²SCAN+rVV10 relaxed it to zero stress. Plain r²SCAN then relaxed its atoms once more. Each site is a random O atom of a cell. The film only relaxes about the defect, and isn't melted or annealed with it, so an impurity that was there during growth may be bonded otherwise. Our plane-wave PAW DFT code relaxed each charge at fixed volume and spin, first in r²SCAN (500 eV) from distorted starts and from the neighbouring charges' structures, and then in HSE06 (450 eV) from the best of those, at the k-point (¼, ¼, ¼), with Γ too for the band edges. Spin–orbit coupling and zero-point motion are left out. Charged cells have Kumagai and Oba's correction, and vertical levels that of Gake et al., both in our own code, with the film's dielectric constants from perturbation theory in r²SCAN, at Γ in one to three of its cells.", "known_error": "In our tests, mostly on vacancies, H and main-group guests in oxides and nitrides, a site's thermodynamic level in HSE06 moved by 0.05 eV in VASP at the same structures (root mean square), by 0.2 in a cell four times as large, and by 0.2 with 60% more starts, which moved a mean of six sites by 0.1. Most hardly moved, and a few by 1 eV or more. Those starts moved HSE06's vertical levels by 0.4 eV, and formation energies in both HSE06 and r²SCAN by 0.2, apart from two sites in Si₃N₄. Where we compared them, HSE06's gaps of such cells lay from about 1.5 eV under measured ones (SiO₂ and AlN) to about 1 over (Nb₂O₅), so whether a level near an edge is in a real film's gap isn't settled.", "check_against_measurements": "In HSE06, eleven vertical levels in amorphous oxides were 0.9 eV from measured absorption, photoemission and detrapping energies (root mean square), which misses our bar of 0.6, though an absorption also has the attraction that these leave out. The error in a change was 1.2 eV, against 2.1 for predicting none. HSE06's thermodynamic levels in two silicate glasses failed against redox potentials in melts: under 80% of pairs were in order, and changes were worse than predicting none. A melt compensates each charge and these cells don't, and the errors follow the defect's charge, by about 1 eV for each unit.", "definitions": "A level is the Fermi level at which two relaxed charges are equal in energy, whatever barrier lies between them. A vertical level keeps the atoms of its first charge, and has no attraction between electron and hole. Each method's edges are its own highest filled and lowest empty levels of the same cell with nothing added. They can be tail states, and they and the film's own traps can lie on the miscoordinated atoms that a fast quench leaves. U is the level at which a charge gains an electron less that at which it loses one. It is given only at sites where every carrier is on or beside the defect, so its mean needn't be the difference of the mean levels. A carrier counts as spread if under about half of it lies in a sphere of 15 atoms' volume. So small a cell can't hold a shallow, hydrogen-like state. A state with no unpaired electron is spin-restricted. Each method has its own state of each charge, which is the lowest that it found, except that one with a spread carrier has to be 0.7 eV lower to count, and one with a carrier trapped elsewhere 0.5 eV. Charges that weren't tried can be lower, as the film itself can trap further carriers. A bond is any contact within 0.45 Å of the covalent radii's sum that no third atom bridges at over 80°. Formation energies have the Fermi level at the method's own valence edge, and exchange atoms with Si and O₂ molecules. They leave out what the glass itself gained, where undoing the defect shows a gain. An atom's spin or share is that in its Voronoi cell.", "charges_tried": ["+2", "+1", "0", "−1", "−2"], "site": "2 of 6", "place_angstrom": [3.7, 5.92, 4.23], "bonds_of_the_O_that_was_there_in_r2scan": "Zn at 1.88, Zn at 1.89, Zn at 1.96, Zn at 2.18 Å", "the_host_cells_atoms_by_number_of_bonds_in_r2scan": {"Ga": {"4": 6, "5": 8, "6": 1}, "In": {"5": 10, "6": 5}, "O": {"3": 24, "4": 36}, "Zn": {"4": 9, "5": 6}}, "structure_before_relaxing_made_from_the_r2scan_host": {"lattice_angstrom": [[10.762, 0.066, 0.097], [0.063, 10.805, 0.177], [0.095, 0.18, 10.939]], "positions_angstrom": {"Ga1": [2.59, 1.94, 9.95], "Ga2": [9.46, 5.18, 1.3], "Ga3": [8.39, 5.13, 3.94], "Ga4": [1.26, 4.55, 8.1], "Ga5": [6.29, 9.72, 11.12], "Ga6": [4.01, 0.73, 1.12], "Ga7": [6.74, 2.55, 2.58], "Ga8": [10.68, 6.8, 5.81], "Ga9": [8.2, 8.57, 4.91], "Ga10": [0.87, 7.82, 10.65], "Ga11": [3.27, 10.95, 4.59], "Ga12": [10.82, 9.31, 8.26], "Ga13": [5.03, 8.96, 6.16], "Ga14": [10.84, 10.17, 5.41], "Ga15": [7.65, 3.0, 7.92], "In16": [9.28, 6.02, 9.02], "In17": [0.11, 2.49, 3.29], "In18": [4.53, 4.32, 8.61], "In19": [1.58, 4.73, 0.12], "In20": [3.79, 6.86, 1.08], "In21": [5.02, 1.25, 7.4], "In22": [2.47, 7.81, 7.76], "In23": [6.45, 4.66, 0.59], "In24": [7.12, 6.26, 6.6], "In25": [5.58, 7.35, 9.18], "In26": [9.94, 1.98, 0.24], "In27": [10.5, 1.49, 8.12], "In28": [7.66, 9.73, 8.04], "In29": [9.11, 10.71, 2.88], "In30": [1.54, -0.77, 1.87], "O31": [0.79, 1.58, 9.8], "O32": [6.65, 2.2, 6.33], "O33": [8.01, 4.81, 7.81], "O34": [10.56, 5.55, 7.14], "O35": [1.93, 3.27, 3.97], "O36": [2.5, 5.78, 7.56], "O37": [8.74, 2.41, 9.47], "O38": [5.19, 3.3, 3.35], "O39": [0.21, 6.23, 1.0], "O40": [3.24, 0.99, 2.78], "O41": [0.17, 4.73, 9.59], "O42": [0.91, 6.65, 4.17], "O43": [9.47, 10.35, 9.03], "O44": [1.7, 10.01, 4.28], "O45": [2.45, 6.85, 10.43], "O46": [6.78, 5.02, 4.88], "O47": [5.78, 6.3, 1.88], "O48": [5.98, 2.78, 8.81], "O49": [10.55, 3.63, 1.44], "O50": [3.52, 1.16, 5.84], "O51": [9.92, 0.97, 4.46], "O52": [4.34, 8.73, 8.19], "O53": [4.11, 3.74, 6.53], "O54": [4.89, 8.53, 10.82], "O55": [5.25, 6.01, 7.52], "O56": [10.02, 9.07, 4.0], "O57": [6.51, 7.97, 5.59], "O58": [0.98, 3.03, 7.03], "O59": [4.65, 9.75, 4.46], "O60": [8.87, 6.41, 2.65], "O61": [7.66, 8.47, 0.38], "O62": [3.41, 2.37, 0.53], "O63": [7.3, 1.08, 3.52], "O64": [8.87, 6.82, 5.34], "O65": [8.54, 0.46, 0.73], "O66": [9.07, 2.29, 6.86], "O67": [7.85, 4.05, 2.41], "O68": [2.81, 10.54, 0.41], "O69": [7.53, 7.61, 8.38], "O70": [5.66, 10.69, 1.51], "O71": [9.84, 4.11, 4.41], "O72": [6.04, 10.35, 6.89], "O73": [6.3, 2.59, 0.79], "O74": [10.92, 0.94, 1.97], "O75": [0.5, 8.24, 6.59], "O76": [1.64, 9.1, 9.21], "O77": [10.29, 7.79, 9.43], "O78": [2.63, 3.78, 9.35], "O79": [3.59, 0.92, 8.82], "O80": [8.37, 5.52, 10.86], "O81": [0.57, 10.71, 7.01], "O82": [2.87, 4.91, 1.76], "O83": [3.44, 7.96, 5.93], "O84": [5.09, 5.59, 10.27], "O85": [6.61, 10.75, 9.64], "O86": [8.71, 9.92, 6.14], "O87": [10.83, 8.96, 1.07], "O88": [7.55, 9.1, 3.23], "O89": [2.63, 8.15, 2.28], "Zn90": [9.31, 9.74, 10.92], "Zn91": [3.38, 3.04, 2.48], "Zn92": [2.5, 2.79, 5.85], "Zn93": [7.36, 7.53, 2.01], "Zn94": [2.01, 5.19, 3.55], "Zn95": [7.1, 1.61, 10.35], "Zn96": [2.75, 7.88, 4.16], "Zn97": [6.07, 10.35, 3.41], "Zn98": [5.56, 3.35, 5.28], "Zn99": [5.35, 5.39, 3.52], "Zn100": [10.04, 3.86, 6.28], "Zn101": [10.63, 7.55, 2.73], "Zn102": [8.13, 1.13, 5.47], "Zn103": [3.49, 9.87, 9.66], "Zn104": [3.84, 5.79, 6.11], "Si105": [3.7, 5.92, 4.23]}}, "gap_in_hse06_ev": 2.61, "gap_in_r2scan_ev": 1.39, "levels": [{"charges": "+2/+1", "above_valence_edge_in_hse06_ev": null, "below_conduction_edge_in_hse06_ev": null, "notes_on_hse06": ["Here there is no value, as a carrier is spread over the cell at charge +1."]}, {"charges": "+1/0", "above_valence_edge_in_hse06_ev": null, "below_conduction_edge_in_hse06_ev": null, "notes_on_hse06": ["Here there is no value, as a carrier is spread over the cell at charge +1 and 0."]}, {"charges": "0/−1", "above_valence_edge_in_hse06_ev": null, "below_conduction_edge_in_hse06_ev": null, "notes_on_hse06": ["Here there is no value, as a carrier is spread over the cell at charge 0 and −1."]}, {"charges": "−1/−2", "above_valence_edge_in_hse06_ev": null, "below_conduction_edge_in_hse06_ev": null, "notes_on_hse06": ["Here there is no value, as a carrier is spread over the cell at charge −1 and −2."]}], "states_in_hse06": [{"charge": "+2", "unpaired_electrons": 0, "carriers": "some trapped elsewhere in the film", "lowest_of_the_charges_tried_at_fermi_levels": "throughout the gap", "formation_energy_in_r2scan_ev": -0.6, "correction_included_in_hse06_ev": 0.76, "bonds_of_the_added_Si": "O at 1.64, O at 1.67, O at 1.71, Zn at 2.46 Å", "new_bonds_between_anions": ["O57–Si105 at 1.64 Å", "O59–Si105 at 1.67 Å", "O83–Si105 at 1.71 Å"], "shortest_new_or_shortened_unbridged_contacts_between_the_films_cations": ["Zn94–Zn104 at 2.47 Å", "Zn99–Zn104 at 2.80 Å"], "trapped_pairs": [{"what": "a pair of electrons", "mainly_on": [{"atom": "Zn104", "share": 0.17, "from_the_added_atom_angstrom": 3.1, "bonds": "O at 2.00, O at 2.02, Zn at 2.47, Zn at 2.80 Å"}, {"atom": "Si105", "share": 0.16}, {"atom": "Zn94", "share": 0.15, "from_the_added_atom_angstrom": 4.1, "bonds": "O at 2.07, O at 2.08, O at 2.10, Zn at 2.47 Å"}]}], "unpaired_electrons_tried_in_either_method": [0, 2], "starts": {"HSE06": 1, "r²SCAN": 10}, "largest_force_ev_per_angstrom": 0.034, "relaxed_positions_of_atoms_that_moved_over_0.15_angstrom": {"Ga2": [9.34, 5.06, 1.38], "Ga4": [1.32, 4.23, 8.12], "Ga5": [6.16, 9.72, 10.87], "Ga7": [6.71, 2.74, 2.6], "Ga8": [10.71, 6.71, 5.94], "Ga9": [8.3, 8.68, 4.85], "Ga10": [0.59, 7.69, 10.77], "Ga11": [3.47, 10.78, 4.26], "Ga13": [4.05, 9.59, 6.73], "Ga14": [10.95, 10.38, 5.24], "In16": [9.38, 5.69, 9.05], "In18": [4.46, 4.32, 8.47], "In19": [1.56, 4.57, 0.28], "In21": [5.17, 1.35, 7.7], "In22": [2.09, 7.27, 8.36], "In23": [6.32, 4.7, 0.35], "In25": [5.36, 7.36, 8.94], "In27": [10.42, 1.32, 8.09], "In28": [7.53, 9.76, 7.9], "In30": [1.34, -0.91, 1.66], "O31": [0.76, 1.41, 9.75], "O34": [10.66, 5.33, 7.16], "O35": [2.02, 3.05, 4.03], "O36": [2.61, 5.48, 7.56], "O38": [5.28, 3.63, 3.43], "O39": [0.09, 6.11, 1.05], "O40": [4.04, 1.2, 2.94], "O41": [0.25, 4.48, 9.62], "O43": [9.42, 10.2, 8.94], "O44": [1.79, 10.03, 4.02], "O45": [2.27, 6.73, 10.45], "O47": [5.73, 6.23, 1.7], "O48": [6.04, 2.92, 8.92], "O50": [3.28, 0.37, 5.85], "O52": [3.74, 8.54, 8.18], "O53": [4.18, 3.1, 6.68], "O54": [4.73, 8.55, 10.63], "O55": [5.16, 5.95, 7.25], "O57": [6.49, 8.09, 5.42], "O58": [1.05, 2.75, 7.03], "O59": [4.84, 9.54, 3.85], "O61": [7.5, 8.5, 0.29], "O62": [3.07, 2.38, 0.7], "O63": [7.33, 1.22, 3.44], "O64": [8.93, 7.02, 5.54], "O67": [8.06, 3.99, 2.45], "O69": [7.24, 7.74, 8.25], "O70": [5.69, 10.83, 1.17], "O71": [10.0, 4.2, 4.38], "O72": [5.68, 10.3, 7.04], "O73": [6.17, 2.72, 0.84], "O75": [0.79, 7.96, 6.81], "O76": [1.4, 9.05, 9.47], "O77": [10.31, 7.5, 9.32], "O81": [0.49, 10.54, 6.92], "O82": [2.85, 5.0, 1.92], "O83": [3.77, 8.12, 5.51], "O84": [4.95, 5.66, 10.07], "O85": [6.62, 10.86, 9.49], "O86": [8.48, 10.08, 6.07], "O87": [10.55, 8.86, 1.13], "O88": [7.67, 9.18, 3.13], "O89": [2.47, 8.06, 2.19], "Zn90": [9.13, 9.79, 10.87], "Zn91": [3.52, 3.17, 2.59], "Zn92": [2.57, 2.35, 5.87], "Zn94": [2.3, 5.13, 3.92], "Zn96": [2.28, 7.99, 4.13], "Zn97": [6.24, 10.55, 3.02], "Zn99": [5.31, 5.74, 3.62], "Zn100": [10.25, 3.68, 6.17], "Zn101": [10.52, 7.42, 2.8], "Zn103": [3.21, 9.81, 9.77], "Zn104": [3.68, 5.7, 5.89], "Si105": [5.14, 8.02, 4.5]}}, {"charge": "+1", "unpaired_electrons": 1, "carriers": "some spread over the cell", "bonds_of_the_added_Si": "O at 1.67, O at 1.68, O at 1.68, Zn at 2.40 Å", "new_bonds_between_anions": ["O57–Si105 at 1.67 Å", "O59–Si105 at 1.68 Å", "O83–Si105 at 1.68 Å"], "shortest_new_or_shortened_unbridged_contacts_between_the_films_cations": ["Zn94–Zn104 at 2.35 Å"], "atoms_with_most_spin": [{"atom": "In30", "spin": 0.03, "from_the_added_atom_angstrom": 5.1, "bonds": "O at 2.09, O at 2.10, O at 2.11, O at 2.14, O at 2.32 Å"}], "unpaired_electrons_tried_in_either_method": [1, 3], "starts": {"HSE06": 2, "r²SCAN": 17}, "largest_force_ev_per_angstrom": 0.015, "relaxed_positions_of_atoms_that_moved_over_0.15_angstrom": {"Ga1": [2.57, 1.91, 10.15], "Ga2": [9.37, 5.08, 1.39], "Ga3": [8.52, 5.1, 4.04], "Ga4": [1.27, 4.44, 8.24], "Ga5": [6.25, 9.72, 10.96], "Ga6": [4.13, 0.81, 1.21], "Ga7": [6.73, 2.72, 2.73], "Ga11": [2.83, 11.55, 4.37], "Ga13": [4.59, 9.86, 6.33], "Ga14": [10.69, 10.33, 5.31], "Ga15": [7.8, 3.12, 8.04], "In19": [1.55, 4.7, 0.3], "In21": [5.44, 1.38, 7.97], "In22": [2.56, 7.59, 7.55], "In23": [6.32, 4.65, 0.4], "In25": [5.49, 7.42, 8.98], "In27": [10.42, 1.38, 8.18], "In29": [8.95, 10.78, 2.87], "In30": [1.42, -0.81, 1.62], "O32": [6.73, 2.36, 6.56], "O33": [8.1, 4.91, 7.91], "O34": [10.72, 5.44, 7.12], "O35": [2.05, 2.41, 3.84], "O36": [2.63, 5.55, 7.64], "O38": [5.24, 3.59, 3.5], "O40": [4.16, 0.87, 3.04], "O42": [0.87, 6.82, 4.09], "O44": [1.61, 10.16, 4.11], "O46": [6.93, 4.98, 4.97], "O48": [6.1, 3.06, 9.09], "O50": [3.4, 0.49, 5.89], "O51": [9.79, 1.08, 4.41], "O52": [4.19, 8.88, 7.9], "O53": [4.11, 3.29, 6.78], "O54": [4.78, 8.64, 10.56], "O58": [1.07, 2.85, 7.24], "O59": [4.76, 9.35, 4.5], "O62": [3.3, 2.38, 0.8], "O67": [8.14, 3.91, 2.58], "O68": [2.88, 10.71, 0.39], "O70": [5.76, 10.71, 1.33], "O71": [10.14, 4.27, 4.43], "O72": [6.13, 10.62, 6.9], "O73": [6.25, 2.68, 0.96], "O75": [0.71, 8.1, 6.59], "O76": [1.71, 8.93, 9.11], "O78": [2.63, 3.73, 9.54], "O79": [3.51, 1.05, 8.73], "O82": [2.83, 5.04, 1.97], "O83": [3.51, 7.62, 5.59], "O84": [4.98, 5.75, 10.22], "O85": [6.64, 10.89, 9.55], "Zn91": [3.47, 3.22, 2.63], "Zn92": [2.68, 1.85, 7.02], "Zn94": [2.17, 5.38, 3.78], "Zn95": [7.2, 1.65, 10.59], "Zn96": [2.3, 8.26, 4.14], "Zn97": [5.91, 10.48, 3.36], "Zn98": [5.61, 3.45, 5.45], "Zn99": [5.38, 5.65, 3.63], "Zn100": [10.32, 3.72, 6.24], "Zn101": [10.5, 7.53, 2.65], "Zn103": [3.35, 9.89, 9.59], "Zn104": [3.12, 4.77, 5.84], "Si105": [4.99, 7.71, 4.8]}}, {"charge": "0", "unpaired_electrons": 0, "carriers": "some spread over the cell", "bonds_of_the_added_Si": "O at 1.67, O at 1.68, O at 1.68, Zn at 2.40 Å", "new_bonds_between_anions": ["O57–Si105 at 1.67 Å", "O59–Si105 at 1.68 Å", "O83–Si105 at 1.68 Å"], "shortest_new_or_shortened_unbridged_contacts_between_the_films_cations": ["Zn94–Zn104 at 2.34 Å"], "other_minima": [{"uncorrected_energy_over_this_in_hse06_ev": 0.33, "unpaired_electrons": 0, "carriers": "some trapped elsewhere in the film"}], "unpaired_electrons_tried_in_either_method": [0, 2], "starts": {"HSE06": 3, "r²SCAN": 17}, "largest_force_ev_per_angstrom": 0.039, "relaxed_positions_of_atoms_that_moved_over_0.15_angstrom": {"Ga1": [2.58, 1.92, 10.15], "Ga3": [8.52, 5.1, 4.03], "Ga4": [1.27, 4.45, 8.23], "Ga5": [6.26, 9.71, 10.96], "Ga6": [4.16, 0.83, 1.2], "Ga7": [6.73, 2.71, 2.73], "Ga11": [2.84, 11.56, 4.37], "Ga12": [10.93, 9.23, 8.18], "Ga13": [4.6, 9.87, 6.33], "Ga14": [10.7, 10.33, 5.31], "Ga15": [7.8, 3.12, 8.04], "In19": [1.55, 4.71, 0.3], "In21": [5.45, 1.38, 7.98], "In22": [2.58, 7.59, 7.56], "In23": [6.31, 4.64, 0.4], "In25": [5.51, 7.42, 8.98], "In29": [8.96, 10.79, 2.87], "In30": [1.45, -0.79, 1.61], "O32": [6.73, 2.37, 6.57], "O33": [8.13, 4.9, 7.88], "O34": [10.74, 5.45, 7.1], "O35": [2.06, 2.42, 3.84], "O36": [2.64, 5.56, 7.64], "O38": [5.24, 3.59, 3.5], "O40": [4.17, 0.87, 3.03], "O42": [0.88, 6.83, 4.08], "O44": [1.62, 10.17, 4.13], "O46": [6.94, 4.98, 4.96], "O48": [6.11, 3.08, 9.09], "O50": [3.42, 0.51, 5.88], "O51": [9.8, 1.08, 4.41], "O52": [4.21, 8.89, 7.89], "O53": [4.11, 3.31, 6.77], "O54": [4.79, 8.64, 10.56], "O58": [1.07, 2.86, 7.24], "O59": [4.77, 9.35, 4.5], "O62": [3.31, 2.4, 0.8], "O63": [7.2, 1.15, 3.6], "O67": [8.14, 3.91, 2.57], "O68": [2.91, 10.73, 0.38], "O70": [5.77, 10.7, 1.34], "O71": [10.14, 4.28, 4.43], "O72": [6.15, 10.62, 6.9], "O73": [6.24, 2.65, 0.96], "O75": [0.72, 8.11, 6.59], "O76": [1.73, 8.94, 9.11], "O78": [2.63, 3.73, 9.54], "O79": [3.51, 1.06, 8.72], "O82": [2.84, 5.06, 1.97], "O83": [3.51, 7.63, 5.6], "O84": [4.98, 5.76, 10.21], "O85": [6.65, 10.89, 9.55], "O89": [2.7, 8.29, 2.22], "Zn91": [3.47, 3.24, 2.62], "Zn92": [2.68, 1.87, 7.02], "Zn94": [2.19, 5.4, 3.79], "Zn95": [7.21, 1.64, 10.59], "Zn96": [2.31, 8.27, 4.14], "Zn97": [5.92, 10.47, 3.36], "Zn98": [5.61, 3.45, 5.45], "Zn99": [5.37, 5.65, 3.63], "Zn100": [10.31, 3.74, 6.25], "Zn101": [10.51, 7.55, 2.64], "Zn104": [3.13, 4.79, 5.84], "Si105": [4.99, 7.71, 4.8]}}, {"charge": "−1", "unpaired_electrons": 1, "carriers": "some spread over the cell", "bonds_of_the_added_Si": "O at 1.64, O at 1.68, O at 1.70, Zn at 2.46 Å", "new_bonds_between_anions": ["O57–Si105 at 1.64 Å", "O59–Si105 at 1.68 Å", "O83–Si105 at 1.70 Å"], "shortest_new_or_shortened_unbridged_contacts_between_the_films_cations": ["Zn94–Zn104 at 2.46 Å", "Zn99–Zn104 at 2.78 Å", "In25–In28 at 2.94 Å"], "atoms_with_most_spin": [{"atom": "In17", "spin": 0.04, "from_the_added_atom_angstrom": 7.3, "bonds": "O at 2.09, O at 2.12, O at 2.16, O at 2.18, O at 2.18 Å"}], "unpaired_electrons_tried_in_either_method": [1], "starts": {"HSE06": 5, "r²SCAN": 18}, "largest_force_ev_per_angstrom": 0.023, "relaxed_positions_of_atoms_that_moved_over_0.15_angstrom": {"Ga4": [1.28, 4.25, 8.12], "Ga5": [6.12, 9.71, 10.81], "Ga6": [4.06, 0.88, 1.13], "Ga7": [6.76, 2.8, 2.62], "Ga10": [0.69, 7.76, 10.82], "Ga11": [3.48, 10.78, 4.28], "Ga12": [10.74, 9.11, 8.24], "Ga13": [4.04, 9.59, 6.77], "Ga14": [10.95, 10.37, 5.28], "In16": [9.33, 5.85, 8.92], "In18": [4.46, 4.35, 8.47], "In19": [1.55, 4.62, 0.25], "In21": [5.21, 1.31, 7.74], "In22": [2.04, 7.27, 8.38], "In23": [6.32, 4.73, 0.28], "In25": [5.5, 7.5, 8.93], "In27": [10.41, 1.27, 8.14], "In28": [7.47, 9.44, 7.95], "In30": [1.35, -0.86, 1.68], "O34": [10.66, 5.33, 7.1], "O35": [2.04, 3.06, 4.05], "O36": [2.6, 5.49, 7.56], "O38": [5.28, 3.62, 3.44], "O40": [4.03, 1.19, 2.94], "O41": [0.2, 4.54, 9.59], "O43": [9.38, 10.15, 8.97], "O44": [1.79, 10.03, 4.06], "O45": [2.32, 6.77, 10.47], "O47": [5.75, 6.23, 1.69], "O48": [6.03, 2.93, 8.94], "O50": [3.26, 0.37, 5.87], "O52": [3.66, 8.55, 8.2], "O53": [4.18, 3.08, 6.7], "O54": [4.62, 8.64, 10.74], "O55": [5.19, 5.88, 7.17], "O56": [10.1, 9.16, 4.1], "O57": [6.5, 8.06, 5.44], "O58": [1.03, 2.74, 7.05], "O59": [4.87, 9.55, 3.87], "O61": [7.49, 8.54, 0.28], "O62": [3.19, 2.43, 0.68], "O63": [7.33, 1.25, 3.46], "O64": [8.94, 6.85, 5.2], "O67": [8.08, 4.06, 2.46], "O68": [2.78, 10.68, 0.56], "O69": [8.39, 7.51, 7.79], "O70": [5.72, 10.84, 1.15], "O71": [9.98, 4.2, 4.4], "O72": [5.68, 10.28, 7.0], "O73": [6.24, 2.75, 0.85], "O75": [0.76, 7.97, 6.75], "O76": [1.38, 9.15, 9.51], "O77": [10.6, 7.43, 9.32], "O81": [0.48, 10.52, 6.97], "O82": [2.85, 5.02, 1.92], "O83": [3.78, 8.13, 5.51], "O84": [4.96, 5.72, 10.03], "O85": [6.62, 10.89, 9.46], "O86": [8.43, 10.01, 6.11], "O87": [10.55, 8.9, 1.16], "O88": [7.67, 9.18, 3.15], "O89": [2.46, 8.1, 2.2], "Zn90": [9.14, 9.84, 10.9], "Zn91": [3.52, 3.18, 2.59], "Zn92": [2.56, 2.36, 5.91], "Zn94": [2.33, 5.15, 3.92], "Zn96": [2.27, 8.0, 4.14], "Zn97": [6.26, 10.58, 3.01], "Zn98": [5.65, 3.45, 5.39], "Zn99": [5.31, 5.73, 3.62], "Zn100": [10.18, 3.66, 6.2], "Zn101": [10.52, 7.44, 2.79], "Zn103": [3.19, 9.83, 9.79], "Zn104": [3.69, 5.71, 5.89], "Si105": [5.15, 8.03, 4.51]}}, {"charge": "−2", "unpaired_electrons": 0, "carriers": "some spread over the cell", "bonds_of_the_added_Si": "O at 1.64, O at 1.68, O at 1.70, Zn at 2.46 Å", "new_bonds_between_anions": ["O57–Si105 at 1.64 Å", "O59–Si105 at 1.68 Å", "O83–Si105 at 1.70 Å"], "shortest_new_or_shortened_unbridged_contacts_between_the_films_cations": ["Zn94–Zn104 at 2.45 Å", "Zn99–Zn104 at 2.77 Å", "In25–In28 at 2.90 Å"], "unpaired_electrons_tried_in_either_method": [0], "starts": {"HSE06": 1, "r²SCAN": 14}, "largest_force_ev_per_angstrom": 0.039, "relaxed_positions_of_atoms_that_moved_over_0.15_angstrom": {"Ga4": [1.29, 4.23, 8.12], "Ga5": [6.12, 9.7, 10.82], "Ga6": [4.07, 0.87, 1.13], "Ga7": [6.75, 2.78, 2.62], "Ga10": [0.7, 7.75, 10.83], "Ga11": [3.48, 10.78, 4.29], "Ga12": [10.73, 9.09, 8.25], "Ga13": [4.04, 9.58, 6.77], "Ga14": [10.96, 10.35, 5.29], "In16": [9.34, 5.83, 8.92], "In19": [1.55, 4.6, 0.27], "In21": [5.21, 1.3, 7.74], "In22": [2.04, 7.26, 8.38], "In23": [6.33, 4.71, 0.31], "In25": [5.51, 7.49, 8.94], "In27": [10.4, 1.25, 8.16], "In28": [7.46, 9.41, 7.96], "In30": [1.36, -0.87, 1.68], "O34": [10.67, 5.31, 7.1], "O35": [2.05, 3.06, 4.07], "O36": [2.61, 5.48, 7.56], "O38": [5.28, 3.6, 3.44], "O40": [4.03, 1.18, 2.95], "O41": [0.2, 4.53, 9.58], "O43": [9.37, 10.12, 8.97], "O44": [1.79, 10.01, 4.08], "O45": [2.33, 6.75, 10.48], "O47": [5.76, 6.23, 1.71], "O48": [6.03, 2.92, 8.94], "O50": [3.26, 0.36, 5.88], "O52": [3.66, 8.54, 8.2], "O53": [4.19, 3.08, 6.7], "O54": [4.62, 8.64, 10.74], "O55": [5.2, 5.88, 7.19], "O56": [10.1, 9.13, 4.12], "O57": [6.5, 8.04, 5.44], "O58": [1.03, 2.73, 7.06], "O59": [4.88, 9.55, 3.9], "O61": [7.49, 8.52, 0.28], "O62": [3.22, 2.43, 0.67], "O63": [7.33, 1.24, 3.47], "O64": [8.94, 6.83, 5.2], "O67": [8.05, 4.07, 2.44], "O68": [2.8, 10.68, 0.55], "O69": [8.43, 7.48, 7.78], "O70": [5.73, 10.81, 1.18], "O72": [5.69, 10.27, 7.0], "O73": [6.23, 2.72, 0.86], "O75": [0.76, 7.95, 6.75], "O76": [1.38, 9.14, 9.51], "O77": [10.6, 7.41, 9.33], "O81": [0.48, 10.5, 6.98], "O82": [2.87, 5.02, 1.94], "O83": [3.78, 8.12, 5.52], "O84": [4.98, 5.71, 10.03], "O85": [6.61, 10.88, 9.47], "O86": [8.43, 9.99, 6.12], "O87": [10.55, 8.88, 1.16], "O88": [7.67, 9.16, 3.16], "O89": [2.48, 8.09, 2.21], "Zn90": [9.14, 9.82, 10.91], "Zn91": [3.51, 3.17, 2.59], "Zn92": [2.56, 2.34, 5.91], "Zn94": [2.34, 5.14, 3.94], "Zn96": [2.27, 7.99, 4.15], "Zn97": [6.27, 10.55, 3.03], "Zn98": [5.65, 3.43, 5.39], "Zn99": [5.3, 5.72, 3.63], "Zn100": [10.18, 3.64, 6.2], "Zn101": [10.53, 7.44, 2.8], "Zn103": [3.19, 9.82, 9.79], "Zn104": [3.71, 5.7, 5.89], "Si105": [5.14, 8.01, 4.51]}}]}